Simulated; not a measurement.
{"formula": "SrHg2O2Cl2", "space_group": "P2_1/c", "property": "point defect", "of": {"defect": "Hg on Sr's site"}, "method": {"name": "HSE06 supercell at one k-point, with the atoms held where r²SCAN left them after a search in PBEsol, and corrected for its size", "program": "VASP 6.6.1, with our DFT code for the band gap and the permittivities, and pydefect 0.10.1 for the correction", "known_error": "This sort of defect wasn't checked systematically, but donors' levels deeper than 0.1 eV were 0.3 eV from measured ones on average, and anion vacancies' 0.5 eV; it binds localised holes less deeply than our study in r²SCAN, by up to 2 eV in the widest gaps."}, "notes": ["Charges from +2 to −2 were calculated, in a supercell of 56 atoms whose images lie 10.9 Å apart. There, at one mean-value k-point, away from Γ, VASP relaxed 18 defect structures with PBEsol, and then, with r²SCAN, the best at each charge that the defect held. A relaxation stops, often at its first step in the second functional, once it is predicted to gain under 4 meV more in the first or 8 meV in the second, and that gain is counted. One that runs out of steps may have up to 50 meV left. The size correction (after Kumagai and Oba) uses a static permittivity of 9.7 to 10.9 by axis.", "An electron that might trap itself beside it wasn't sought. This Hg has no valence electron left to give once the defect's charge is 0, so at +2 the further holes are on the host's atoms. Only the nearest neighbours are listed, so longer bonds may be left out.", "The remaining notes are on the crystal's structure and ground state.", "The gap in r²SCAN is typically 20 to 30% too narrow, by our tests."], "caution": "Some of these results are doubtful; see the notes after them.", "values": {"host_band_gap_eV": 3.08, "stable_charges": [2, 1, 0], "transition_levels": [{"charges": "+2/+1", "above_valence_band_eV": 0.08, "below_conduction_band_eV": 3.0}, {"charges": "+1/0", "above_valence_band_eV": 0.34, "below_conduction_band_eV": 2.75}]}, "structure": {"cell": {"a": 8.297, "b": 7.103, "c": 11.597, "beta": 122.32}, "sites": [["Sr", "4e", 0.1523, 0.1236, 0.3752], ["Hg", "4e", 0.233, 0.5629, 0.6051], ["Hg", "4e", 0.397, 0.6696, 0.3658], ["O", "4e", 0.1522, 0.6827, 0.7288], ["O", "4e", 0.3266, 0.0767, 0.9972], ["Cl", "4e", 0.0924, 0.1777, 0.6273], ["Cl", "4e", 0.4572, 0.6024, 0.1137]], "relaxed_in": "r²SCAN", "starting_structure": "a calculated one from the Materials Project"}, "ground_state": {"method": "r²SCAN", "program": "our DFT code", "energy_above_hull_meV_per_atom": 0, "magnetic_order": "none"}, "notes_on_the_results": {"notes": ["VASP then ran HSE06 on four of the defect's structures and on the perfect cell, with the atoms held. Those are the states that were stable in r²SCAN or might become so, and the hybrid hasn't tested any other charge. The valence-band top is the perfect cell's highest level, moved by r²SCAN's step from its k-point to the true top, and the gap of 3.1 eV is HSE06's by our DFT code. These values leave out spin–orbit coupling, which narrows the ground state's gap by 0.03 eV.", "As the Fermi level rises through the gap, the defect's charge goes from +2 to +1, then 0. (+2/+1) lies 0.08 eV above the valence-band top and 3.00 eV below the conduction-band bottom. (+1/0) lies 0.34 eV above the valence-band top and 2.75 eV below the conduction-band bottom. No negative state was found to be stable in the gap (though the crossing (0/−1) lies only 0.10 eV inside the conduction band).", "Counting from the valence-band top, the study from r²SCAN's energies, in the same gap, has (+1/0) at 0.56 eV. That study's energy at a charge of +1 isn't plain r²SCAN's, whose self-interaction tends to spread a carrier. The trapped hole's energy is taken from its orbital, as calculated in the same structure without that carrier.", "At a charge of 0, it has 3 O at 2.37 to 3.00 Å and 4 Cl at 2.70 to 3.14 Å, where Sr had 3 O at 2.54 to 2.76 Å and 5 Cl at 2.94 to 3.24 Å (of which 1 Cl is now 3.60 Å away). At a charge of +1, with one unpaired electron and 92% of the atoms' spin on two Cl, one Hg and two O, it has 2 O at 2.22 to 2.42 Å and 3 Cl at 2.48 to 3.08 Å, where Sr had 3 O at 2.54 to 2.76 Å and 5 Cl at 2.94 to 3.24 Å (of which 1 O is now 3.31 Å away and 2 Cl are now 3.42 to 3.68 Å away), and lies 0.4 Å off the site, and one Cl atom has moved 0.8 Å towards the defect's site. At a charge of +2, it has 2 O at 2.23 to 2.68 Å and 3 Cl at 2.47 to 3.18 Å, where Sr had 3 O at 2.54 to 2.76 Å and 5 Cl at 2.94 to 3.24 Å (of which 1 O is now 3.37 Å away and 2 Cl are now 3.59 to 3.68 Å away), and 2 O atoms have moved 0.9 Å off their sites, and two O have formed a bond of 1.51 Å.", "At a charge of +2, HSE06 leaves a force of 1.1 eV/Å, net of any in the perfect cell, on an atom, so that state might gain up to some tenths of an eV by relaxing. With self-interaction taken out, the study in r²SCAN traps a hole 0.56 eV from the valence-band top, at a charge of +1. Methods can differ by half an eV or more on such a carrier, even on one structure.", "That near the valence-band top, and at so high a charge, (+2/+1) may not lie in the gap at all, given the error of the correction for the cell's size.", "In the study in r²SCAN, the last hole at a charge of +2 is bound hardly more deeply, if at all, than one that traps itself in the perfect crystal, which gains 0.36 eV with its self-interaction avoided. So it may belong or pass to the host, and that charge may not be stable. HSE06 often makes so wide a gap too narrow, by a few tenths of an eV or, in the widest, by over 2 eV, so levels may lie further from one edge or both than is given, and one just inside the true gap may be missed."]}, "run_times": {"this_property": ["Our DFT code, r²SCAN single point (28 atoms, 18 k-points): 21 s on 4 vCPUs (Intel Xeon).", "Our DFT code, HSE06 single point with band energies (28 atoms, 18 k-points, bands at 1 k-point): 3.6 min on 32 vCPUs (Intel Xeon).", "Our DFT code, r²SCAN single point with band energies (28 atoms, 36 k-points, bands at 4 k-points): 13 s on 16 vCPUs (AMD EPYC).", "Our DFT code, r²SCAN DFPT Γ-point phonons, permittivity and Born charges with their ground state (28 atoms, 36 k-points, further k-points of its own for the field's response): 4.4 min on 16 vCPUs (Intel Xeon).", "pydefect, finite-size charge corrections, 29 runs: 2 to 5 s each on 4 vCPUs, summing to 75 s.", "Its runs, timed or not, include those on the perfect crystal, and the semilocal search for the defect's structures."]}}